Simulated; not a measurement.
{"formula": "SrPtGeO6", "space_group": "P-31c", "property": "band gap", "method": {"name": "HSE06, without phonons or spin–orbit coupling", "program": "dft", "known_error": "In our one test on a magnet of a 4d or 5d metal HSE06's gap was about 2 eV wider than the measured one, and in 44 magnetic insulators of 3d metals it missed by 0.7 eV on average."}, "notes": ["HSE06's band edges were sought on its k-mesh, at points where the ground state's bands lie at or near their edges, and where its own levels pointed to a narrower gap. So a place that symmetry doesn't fix is usually taken from those bands, and is only rough.", "HSE06 with spin–orbit coupling isn't set up here for magnets.", "Spin–orbit coupling, which is left out, may change this gap.", "Coordinates of k are in the reciprocal axes of the conventional cell.", "The remaining notes are on the crystal's structure and ground state.", "The magnetic orders were compared without spin–orbit coupling, which is strong on Pt, and can change which is lowest.", "r²SCAN can choose the wrong magnetic order, or give one to a crystal that really has none."], "caution": "Some of these results are doubtful; see the notes after them.", "values": {"band_gap_eV": 0.45, "gap_type": "direct", "valence_top_at": "near k = (0.33, 0.33, 0.47)", "conduction_bottom_at": "near k = (0.33, 0.33, 0.47)", "least_direct_gap_eV": 0.45, "band_gap_with_spin_orbit_eV": null, "sizes_of_the_largest_moments_within_atomic_spheres_μB": {"Pt": 0.58, "O": 0.19}}, "structure": {"cell": {"a": 5.089, "c": 10.868}, "sites": [["Sr", "2b", 0, 0, 0], ["Pt", "2c", "1/3", "2/3", 0.25], ["Ge", "2d", "2/3", "1/3", 0.25], ["O", "12i", 0.0082, 0.3753, 0.6532]], "relaxed_in": "r²SCAN", "starting_structure": "a calculated one from the Alexandria database"}, "ground_state": {"method": "r²SCAN", "program": "dft", "energy_above_hull_meV_per_atom": 89, "band_gap_eV": 0.2, "band_gap_with_spin_orbit_eV": 0.0, "magnetic_order": "antiferromagnetic"}, "notes_on_the_results": {"notes": ["HSE06 can hold up moments and open a false gap in a compound of a 4d or 5d metal that is really a metal, as many ruthenates and molybdates are.", "The remaining notes are on the crystal's structure and ground state.", "By the formula's charges, its Pt has four 5d electrons, and in an octahedron spin–orbit coupling usually leaves such an ion with no moment (J = 0). So the real crystal may well have no moments on Pt, and no order of them. In our tests K₂OsBr₆ and Ba₂YIrO₆ kept their moments even with the coupling, though both are really non-magnetic (Warzanowski et al., doi:10.1103/PhysRevB.108.125120, 2023; and Hammerath et al., arXiv:1707.06027, 2017)."]}, "run_times": {"this_property": ["HSE06 single point with band energies, 3 runs (18 atoms, 32 k-points, spin-polarised): from 96 s (bands at 3 k-points) to 2.7 min (bands at 21 k-points) on 16 vCPUs (AMD EPYC), summing to 7.0 min.", "PBEsol+U single point, 4 runs (18 atoms, 12 k-points, spin-polarised): 11 to 20 s each on 4 vCPUs (AMD EPYC), summing to 56 s.", "PBEsol+U search for the lowest filling of the orbitals (18 atoms, 12 k-points, spin-polarised, light settings): 7 s on 4 vCPUs (AMD EPYC).", "HSE06 single point with band energies (18 atoms, 32 k-points, bands at 3 k-points, spin-polarised): 2.2 min on 16 vCPUs (AMD EPYC).", "Together these used 2.5 vCPU-hours."]}}